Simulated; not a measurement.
{"formula": "Li2HfO3", "space_group": "C2/c", "property": "point defect", "of": {"defect": "Cl on O's site", "site": ["O", "8f", 0.2298, 0.4243, 0.5135]}, "method": {"name": "r²SCAN supercell at one k-point, searched from several starting structures in PBEsol, corrected for its size, and set against HSE06's band edges", "program": "VASP 6.6.1, with our DFT code for the band edges and the permittivity, and pydefect 0.10.1 for the correction"}, "notes": ["The remaining notes are on the crystal's structure and ground state.", "The gap in r²SCAN is typically 20 to 30% too narrow, by our tests."], "caution": "Some of these results are doubtful; see the notes after them.", "values": {"host_band_gap_eV": 6.02, "stable_charges": [1, 0, -1], "transition_levels": [{"charges": "+1/0", "above_valence_band_eV": 5.52, "below_conduction_band_eV": 0.5, "kind": "electron localised at the defect"}, {"charges": "0/-1", "above_valence_band_eV": null, "below_conduction_band_eV": null}], "formation_energy_with_fermi_level_at_valence_band_top_eV": {"+1": -2.72, "0": 2.8, "-1": 8.77, "-2": 14.85}, "formation_energy_with_fermi_level_in_mid_gap_eV": 0.29, "growth_for_these_energies": {"favours_the_defect": "most", "chemical_potentials_from_elements_at_0_K_eV": {"Cl": -3.66, "O": -5.67}, "in_equilibrium_with": ["solid HfO₂ from the Materials Project", "solid LiCl from the Materials Project", "solid Hf₆O (structure by analogy)"]}, "unpaired_electrons": {"+1": 0, "0": 1, "-1": null}, "capture_of_a_carrier": {"charge_before": 0, "captures": "hole", "zero_phonon_line_eV": 5.52, "relaxation_energy_eV": 1.31, "mean_phonon_energy_meV": 63, "huang_rhys_factor": 20.8, "classical_barrier_to_nonradiative_capture_eV": 3.37, "emission_peak_if_radiative_eV": 4.21, "emission_width_at_300_K_eV": 0.74}}, "structure": {"cell": {"a": 5.363, "b": 8.967, "c": 5.359, "beta": 112.29}, "sites": [["Li", "4e", 0, 0.2407, 0.25], ["Li", "4e", 0, 0.9249, 0.25], ["Hf", "4e", 0, 0.5913, 0.25], ["O", "4c", 0.25, 0.25, 0], ["O", "8f", 0.2298, 0.4243, 0.5135]], "relaxed_in": "r²SCAN", "starting_structure": "a calculated one from the Materials Cloud three-dimensional crystals database, as copied in the data set Massive Atomic Diversity"}, "ground_state": {"method": "r²SCAN", "program": "our DFT code", "energy_above_hull_meV_per_atom": 0, "magnetic_order": "none"}, "notes_on_the_results": {"notes": ["Charges from +1 to −3 were calculated, in a supercell of 96 atoms whose images lie 10.7 Å apart. There, at one mean-value k-point, away from Γ, VASP relaxed 20 defect structures with PBEsol, and then, with r²SCAN, the best at each charge that the defect held. A relaxation stops, often at its first step in the second functional, once it is predicted to gain under 4 meV more in the first or 8 meV in the second, and that gain is counted. One that runs out of steps may have up to 50 meV left. The size correction (after Kumagai and Oba) uses a static permittivity of 19 to 47 by axis. Of two sites it is on the one that is lowest at a charge of +1, by 0.65 eV in PBEsol. Its other charges were started only there, and on another site its levels may differ.", "Aligned by the mean electrostatic potential, HSE06's valence-band top lies 0.75 eV below r²SCAN's, and its conduction-band bottom 0.30 eV above r²SCAN's, whose gap is 4.97 eV with the supercell's settings. These values leave out spin–orbit coupling, which narrows the ground state's gap by 0.02 eV. Unless it is said below, a deep level stays put while those edges move, so its depth changes by that edge's shift.", "At the level (+1/0) the electron is localised on a pair of Hf that were 3.14 Å apart. Its energy is taken from the orbital that it fills, in the distorted cell with that orbital empty, since r²SCAN would spread it out, and moves with the conduction-band bottom from r²SCAN to HSE06. The level (0/−1) isn't settled, since if the localised electron comes out too deep, it comes out too near the conduction band. The crossing (+1/−1) doesn't depend on that, and lies 5.75 eV above the valence-band top.", "At a charge of +1, it has 4 Li at 2.23 to 2.47 Å and 2 Hf at 2.54 to 2.57 Å, where O had 4 Li at 2.03 to 2.38 Å and 2 Hf at 2.09 Å, and lies 0.4 Å off the site. At a charge of −1, it has 4 Li at 2.20 to 2.40 Å and 2 Hf at 2.47 to 2.51 Å, where O had 4 Li at 2.03 to 2.38 Å and 2 Hf at 2.09 Å, and lies 0.6 Å off the site. At a charge of 0 the defect has the localised electron. It is shared by two Hf, which close from 3.14 to 2.92 Å and hold 40% and 36% of its orbital.", "At a charge of 0 the defect can capture a hole from the valence-band top, which frees 5.52 eV. The atoms then move, by 2.7 amu^½ Å in mass-weighted distance, and give 1.31 eV to phonons, so the emission peaks at 4.21 eV. Of that relaxation, 0.42 eV is the correction for the cell's size, mostly for the ions' polarisation beyond it. The motion and its forces are only those within the cell. By the forces that set off that motion, the phonons' mean energy is 63 meV, and so the Huang–Rhys factor is 21. That makes the band 0.68 eV wide at half its height in the cold, and 0.74 eV at 300 K. The two states' parabolas cross 3.4 eV up, which is the classical barrier to capture without light. Any error in HSE06's gap passes into these energies. Stiff modes rule the phonons' mean energy, so the Huang–Rhys factor is a lower bound. The hole is taken from its band's edge, though by this method it first traps itself in this crystal, by 0.77 eV, which would lower the zero-phonon line by as much. In our tests in GaN, this method's emission peaks were 0.15 to 0.9 eV too low.", "The spin isn't settled, since with two unpaired electrons the charge of −1 lies only about 0.10 eV higher than with none.", "By this method an electron also traps itself in the perfect crystal, by 0.32 eV, so no more than the rest of its depth binds it to the defect.", "These numbers aren't settled, and are only for information. Counted from the valence-band top, the runs put the level (0/−1) at 5.97 eV.", "Cl₂ and O₂ are taken as no richer than at 1000 K and 1 bar, and all else is at 0 K. With the Fermi level less than 2.72 eV above the valence-band top its energy is below zero, so it would form until it had pushed the Fermi level back.", "The charge 0 is stable by only 0.23 eV, which is within this method's error, so it may not be stable at all. Each charge's spin was chosen at a k-point that splits degenerate levels, and in PBEsol unless another came close there, so a higher one may be the true one. Only the nearest neighbours are listed, so longer bonds may be left out. HSE06 often makes so wide a gap too narrow, by a few tenths of an eV or, in the widest, by over 2 eV, so levels may lie further from one edge or both than is given, and one just inside the true gap may be missed. The edges' error also passes into the formation energies of charged states, and of those with a shallow or localised carrier."], "on_the_method": {"known_error": "Twenty donors' levels were 0.15 eV from measured ones on average, but the seven deeper than 0.1 eV were 0.4 off and the worst 1.4; formation energies were 0.5 eV off for Schottky and Frenkel pairs, nearly all in halides, and a like calculation of neutral oxygen vacancies was 0.8 eV off."}}, "run_times": {"this_property": ["Our DFT code, r²SCAN single point (12 atoms, 84 k-points): 6 s on 4 vCPUs (Intel Xeon 6975P-C).", "Our DFT code, HSE06 single point with band energies (12 atoms, 60 k-points, bands at 3 k-points): 42 s on 16 vCPUs (Intel Xeon).", "Our DFT code, r²SCAN single point with band energies (12 atoms, 180 k-points, bands at 4 k-points): 26 s on 4 vCPUs (Intel Xeon 6975P-C).", "Our DFT code, r²SCAN DFPT Γ-point phonons, permittivity and Born charges with their ground state (12 atoms, 84 k-points, further k-points of its own for the field's response): 33 s on 4 vCPUs (AMD EPYC 9R45).", "pydefect, finite-size charge corrections, 25 runs: 2 to 6 s each on 4 vCPUs, summing to 78 s.", "Its runs, timed or not, include those on the perfect crystal, and any on an element, but not those behind its hull of competing phases."]}}